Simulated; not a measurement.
{"formula": "VPO4", "space_group": "Cmcm", "property": "electronic permittivity and Born charges", "method": {"name": "HSE06 perturbation theory, with the ions held, on the structure from r²SCAN+U (U = 1 eV on V), in its magnetic order", "program": "dft", "known_error": "In our tests of HSE06 on 15 magnetic insulators, beside four in which it gave no value or didn't finish, the electronic permittivity was typically 6% from the measured one, and no crystal's mean error was much over 10%, except in two compounds of Eu, whose values were 20 and 51% too high."}, "notes": ["The indices and the reflectance, at normal incidence, hold well below the gap and above the vibrations, and the polarisability is by Clausius and Mossotti's relation. A single permittivity is a mean over directions, and the single index and the reflectance follow from the mean electronic permittivity. The principal indices are listed lowest first, and the birefringence is their spread.", "Tensors have x along a and y in the plane of a and b, and a Born tensor is that of the atom at its site's listed position, with a row for each direction of the field. An element's sites are numbered in the structure's order.", "The structure's stability wasn't tested in HSE06.", "The remaining notes are on the crystal's structure and ground state.", "In our tests on oxides, the gap in r²SCAN with a U missed measured ones by 0.5 eV on average, and was about as often too wide as too narrow.", "r²SCAN+U can choose the wrong magnetic order, or give one to a crystal that really has none."], "values": {"electronic_permittivity": 3.46, "refractive_index": 1.86, "principal_refractive_indices": [1.796, 1.846, 1.938], "birefringence": 0.142, "reflectance_below_the_gap": 0.091, "electronic_polarisability_Å3_per_formula_unit": 6.95, "electronic_permittivity_tensor": [[3.22, 0, 0], [0, 3.76, 0], [0, 0, 3.41]], "born_charges_e": [{"site": "V", "mean": 3.65, "tensor": [[3.02, 0, 0], [0, 4.34, -0.44], [0, 0.77, 3.57]]}, {"site": "P", "mean": 4.23, "tensor": [[4.55, 0, 0], [0, 4.5, 0], [0, 0, 3.64]]}, {"site": "O1", "mean": -1.92, "tensor": [[-1.16, 0, 0], [0, -2.82, -0.9], [0, -1.0, -1.78]]}, {"site": "O2", "mean": -2.02, "tensor": [[-2.63, -0.86, 0], [-1.01, -1.6, 0], [0, 0, -1.82]]}]}, "structure": {"cell": {"a": 5.25, "b": 7.81, "c": 6.294}, "sites": [["V", "4a", 0, 0, 0], ["P", "4c", 0, 0.3505, 0.25], ["O", "8f", 0, 0.2439, 0.0482], ["O", "8g", 0.2432, 0.4659, 0.25]], "relaxed_in": "r²SCAN+U (U = 1 eV on V)", "starting_structure": "a measured one from the Crystallography Open Database"}, "ground_state": {"method": "r²SCAN+U", "program": "dft", "energy_above_hull_meV_per_atom": 0, "magnetic_order": "antiferromagnetic"}, "run_times": {"this_property": ["HSE06 single point (24 atoms, 24 k-points, spin-polarised): 3.0 min on 16 vCPUs (Intel Xeon).", "HSE06 DFPT permittivity and Born charges with their ground state (24 atoms, 24 k-points, spin-polarised): 10 min on 16 vCPUs (AMD EPYC).", "Together these used 3.5 vCPU-hours."]}}